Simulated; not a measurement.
{"formula": "SrAu3Al2", "space_group": "Pnma", "property": "vacancy", "of": {"defect": "Al vacancy", "ends_as": "Au on Al's site beside a vacancy of Au", "charge": 0}, "method": {"name": "r²SCAN supercell, relaxed in a fixed cell", "program": "dft", "known_error": "In 25 pure metals the vacancy's energy was 0.3 eV from the measured one on average and up to 1.1 eV off; no alloy or metallic compound was checked, and of magnetic compounds only two oxides, whose O vacancies were 0.3 and 0.9 eV too high."}, "notes": ["It is in a supercell of 96 atoms that repeats every 13.0 Å.", "Its cell was run without spin, so no moment was looked for.", "In the compound the chemical potential of Al is at most its element's, and wherever it is lower, the vacancy costs less by as much.", "The values leave out spin–orbit coupling."], "values": {"formation_energy_with_its_atom_put_in_its_element_eV": 1.69, "the_same_with_no_atom_moved_eV": 1.91, "element_as": "fcc Al (space group Fm-3m)", "change_of_net_moment_muB": null}, "structure": {"cell": {"a": 13.21, "b": 5.512, "c": 6.904}, "sites": [["Sr", "4c", 0.0896, 0.25, 0.1538], ["Au", "4c", 0.2838, 0.25, 0.846], ["Au", "4c", 0.3069, 0.25, 0.4417], ["Au", "4c", 0.493, 0.25, 0.9068], ["Al", "8d", 0.1515, 0.4999, 0.6412]], "relaxed_in": "r²SCAN", "starting_structure": "a calculated one from the Materials Project"}, "ground_state": {"method": "r²SCAN", "program": "dft", "energy_above_hull_meV_per_atom": 0, "magnetic_order": "none"}, "notes_on_the_results": {"notes": ["Relaxing moves the nearest atoms: 6 Au by between 2.10 Å inwards and 0.12 Å outwards; 2 Al by 0.08 Å inwards on average. One Au atom moves into the empty site and leaves its own, so the defect is an antisite beside a vacancy of Au. The distances that shorten by 0.4 Å or more, to under 3.6 Å, are 1 Au–Au from 4.51 to 2.82 Å, 1 Au–Au from 4.22 to 2.83 Å, 1 Au–Au from 4.38 to 2.95 Å, 1 Al–Au from 4.65 to 2.85 Å and 1 Au–Au from 4.28 to 3.15 Å.", "A learned potential (PET-OMat) gave DFT its first guess. It also pushed the atoms around this vacancy to look for other minima, and the lowest that it reached in that way led DFT to the form that counts. Such a search can miss a still lower one. Also relaxed: the same site from its first guess, 0.05 eV higher (its largest move is Al's 0.15 Å)."]}, "run_times": {"this_property": ["The learned potential PET-OMat, relaxations of a supercell with a vacancy (95 atoms, 1 defect position): 35 s on 16 vCPUs (AMD EPYC).", "r²SCAN relaxation in a fixed cell, 3 runs (8 k-points, 4 steps): from 1.9 min to 2.6 min (both of those: 95 atoms) on 16 vCPUs (Intel Xeon), summing to 7.1 min.", "r²SCAN single point, 5 runs: from 78 s (24 atoms, 288 k-points) to 17 min (95 atoms, 72 k-points) on 16 vCPUs (Intel Xeon), summing to 41 min.", "r²SCAN single point (24 atoms, 32 k-points): 30 s on 4 vCPUs (Intel Xeon).", "Together these used 13 vCPU-hours.", "Its runs, timed or not, include those on the perfect crystal, but not any shared ones behind its element's energy."]}}